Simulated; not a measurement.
{"formula": "CaBi2NpO8", "space_group": "Cmmm", "property": "relaxed structure and formation energy", "method": {"name": "r²SCAN", "program": "dft", "known_error": "On compounds of Pa to Cm in our tests, with or without rVV10, it missed over 50 measured formation enthalpies by 0.07 to 0.08 eV per atom and 147 volumes by 2.2% on average."}, "notes": ["A learned potential took the relaxation's first steps, and DFT finished it. No distortion of lower symmetry was looked for, except any that an order of spins or orbitals brings, so the crystal may be unstable against one.", "The values with spin–orbit coupling rest on a further run, with no atom moved and the spins started along c. All the others leave it out. With Pa to Cm we haven't tested the coupling's effect on the formation energy against measurement, and it can differ much between functionals and between programs.", "The hull is built from a list of measured and predicted phases of these elements, in the same method. Most of those were relaxed by a learned potential and then loosely by DFT, which in a few left the potential's cell as it was.", "In our tests the cohesive energies of Th to Cm missed by up to 1 eV per atom.", "Without spin–orbit coupling, which lowers free atoms of Tl, Pb, Bi and Po, the cohesive energy is too high.", "The states at the Fermi level are averaged over about 0.1 eV.", "A label such as O1 counts that element's sites, in the structure's order.", "Our list of phases has no other structure of this formula, so none was compared.", "A partly filled 5f shell has several states in r²SCAN, and a calculation can end in one that is up to 0.1 eV per atom above the lowest, with another gap and another ranking of the magnetic orders.", "The moments on neptunium are the spins alone, without the orbital moment, which opposes the spin and is usually as large or larger. The real moments on neptunium, and their order, may be quite different, or they may vanish.", "Neptunium has no stable isotope, so this crystal is radioactive.", "r²SCAN can give a metal moments that are too large, or that the real one lacks, and can choose the wrong order."], "caution": "Some of these results are doubtful; see the notes after them.", "values": {"formation_energy_eV_per_atom": -2.106, "energy_above_hull_meV_per_atom": 70, "cohesive_energy_eV_per_atom": 4.92, "band_gap_eV": 0.0, "states_at_fermi_level_per_eV_per_atom": 0.15, "unenhanced_sommerfeld_coefficient_mJ_per_K2_per_mol_of_atoms": 0.36, "density_g_per_cm3": 7.56, "volume_Å3_per_atom": 15.06, "magnetic_order": "ferromagnetic", "kind_of_order_is_decided_in_this_method": false, "net_moment_μB_per_formula_unit": 1.11, "formation_energy_with_spin_orbit_eV_per_atom": -2.046, "band_gap_with_spin_orbit_eV": 0.0, "states_at_fermi_level_with_spin_orbit_per_eV_per_atom": 0.14, "dimensions_of_bonding": 3, "is_polar": false, "nearest_neighbours_Å": {"Np–O": 2.02, "Bi–O": 2.17, "Ca–O": 2.3}, "neighbours": {"Ca": "6 O (2 at 2.30 and 4 at 2.37 Å) [CaO₆ octahedron, angles 69 to 111°]", "Bi": "6 O (2 at 2.17, 2 at 2.26 and 2 at 2.27 Å) [BiO₆ octahedron, angles 75 to 103°]", "Np": "6 O (4 at 2.02 and 2 at 2.19 Å) [NpO₆ octahedron, angles 83 to 97°]", "O1": "2 Bi at 2.17 Å and 1 Ca at 2.30 Å", "O2": "1 Np at 2.19 Å and 2 Bi at 2.27 Å", "O3": "1 Np at 2.02 Å, 1 Bi at 2.26 Å and 1 Ca at 2.37 Å"}, "shortest_distances_of_other_pairs_Å": {"Bi–Bi": 3.44, "Ca–Np": 3.48, "Ca–Bi": 3.98, "Bi–Np": 3.99}, "lowest_mixture_of_other_formulas": [{"formula": "BiO2", "space_group": "C2/c", "share_of_atoms": 0.5, "formation_energy_eV_per_atom": -1.1, "structure_is_from": "the Materials Project"}, {"formula": "CaNpO4", "space_group": "P2_1/c", "share_of_atoms": 0.5, "formation_energy_eV_per_atom": -3.252, "structure_is_from": "Alexandria"}], "energy_above_that_mixture_meV_per_atom": 70}, "structure": {"cell": {"a": 7.169, "b": 7.251, "c": 6.952}, "sites": [["Ca", "2a", 0, 0, 0], ["Bi", "4l", 0, 0.5, 0.2472], ["Np", "2d", 0, 0, 0.5], ["O", "4i", 0, 0.317, 0], ["O", "4j", 0, 0.3013, 0.5], ["O", "8o", 0.1867, 0, 0.2818]], "relaxed_in": "r²SCAN", "before_relaxation": {"source": "a calculated one from the Alexandria database", "space_group": "Cmmm", "cell": {"a": 7.314, "b": 7.379, "c": 7.074}, "sites": [["Ca", "2a", 0, 0, 0], ["Bi", "4l", 0, 0.5, 0.2414], ["Np", "2d", 0, 0, 0.5], ["O", "4i", 0, 0.313, 0], ["O", "4j", 0, 0.2762, 0.5], ["O", "8o", 0.1825, 0, 0.2839]]}}, "notes_on_the_results": {"notes": ["Through its 6 O, Ca shares edges with 2 Np, and corners with 8 Bi. Through its 6 O, Bi shares edges with 2 Bi, and corners with 4 Ca and 4 Np. Through its 6 O, Np shares edges with 2 Ca, and corners with 8 Bi.", "The formation energy is relative to fcc Ca, rhombohedral Bi, α-Np and O₂ molecules.", "The magnetic order is undecided, since the lowest states are too close to rank with confidence.", "It has no gap, as the valence and conduction bands overlap, by at least 0.34 eV. r²SCAN puts the filled 5f levels of neptunium too high and the empty ones too low, which can close a gap, and then makes its magnetic order unreliable. Such salts are usually insulators, so the real crystal may well have a gap.", "With spin–orbit coupling it has no gap, as the valence and conduction bands, of both spins together, overlap by at least 0.28 eV. Without it there is none, as they overlap by at least 0.31 eV. The two overlaps come from different k-points, so a change in them needn't all be the coupling's."]}, "run_times": {"relaxation_and_ground_state": ["The learned potential PET-OMat, first guess at the structure, which DFT may not use (12 atoms): 8 s on 4 vCPUs (AMD EPYC).", "r²SCAN single point, 13 runs: from 11 s (12 atoms, 100 k-points, light settings) to 5.4 min (24 atoms, 48 k-points, spin-polarised, light settings) on 4 vCPUs (Intel Xeon), summing to 12 min.", "r²SCAN single point, 28 runs: from 12 s (12 atoms, 128 k-points, spin-polarised, light settings) to 4.0 min (48 atoms, 24 k-points, spin-polarised, light settings) on 16 vCPUs, summing to 24 min.", "r²SCAN relaxation, 8 runs: from 31 s (12 atoms, 200 k-points, 8 steps) to 7.0 min (24 atoms, 108 k-points, spin-polarised, 10 steps) on 16 vCPUs (Intel Xeon), summing to 19 min.", "r²SCAN single point with band energies, 4 runs (12 atoms, 500 k-points, spin-polarised): from 28 s (bands at 222 k-points) to 76 s (bands at 683 k-points) on 16 vCPUs, summing to 2.9 min.", "r²SCAN single point with density of states (12 atoms, 108 k-points, 864-point k-mesh for the density of states, spin-polarised): 20 s on 16 vCPUs (Intel Xeon).", "r²SCAN+SOC single point with density of states (12 atoms, 108 k-points, 864-point k-mesh for the density of states): 2.5 min on 16 vCPUs (Intel Xeon).", "r²SCAN+SOC single point with band energies (12 atoms, 108 k-points, bands at 18 k-points): 78 s on 16 vCPUs (Intel Xeon).", "Together these used 14 vCPU-hours."]}}